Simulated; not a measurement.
{"formula": "SnP4O12", "space_group": "C2/c", "property": "orbital make-up of the electronic states", "method": {"name": "r²SCAN, with Löwdin's projections of the states", "program": "our DFT code", "known_error": "In our tests on 61 crystals, our DFT code and VASP agreed within 0.05 eV on a centre and 1 point on a share nine times in ten, but another choice of orbitals often changes a share by 10 to 60% of itself, and typically moves a centre by 0.1 eV, or by 0.3 for an early metal's d and 0.7 for a metal's p."}, "notes": ["Our DFT code projects the states on free atoms' orbitals, made orthogonal by Löwdin's method, and our own script averages over energy, so counts and shares are approximate.", "A shell's centre is the mean energy of the middle 80% of its filled states, over all its element's atoms, and its marks are the means around their 10% and 90% points. Its count includes its share of the bonds, so a formally empty shell has one too.", "Energies are from the valence-band top, and states are counted down to −12 eV, or −17 for Sn 5s. A shell may have gaps between its marks, so its centre is a mean and needn't be a level. Weight in a distant band can pull a mark far out, and the centre too.", "The shares of the highest filled and the lowest empty state are means over any states that are degenerate with them. Those within 0.3 eV can differ, since a flatter band nearby can outweigh that state.", "The rest of the states lies in shells that aren't named, such as most elements' outer s, or in no orbital, as between the atoms.", "These states are calculated without spin–orbit coupling, which would split Sn 5p.", "The remaining notes are on the crystal's structure and ground state.", "The gap in r²SCAN is typically 20 to 30% too narrow, by our tests."], "caution": "Some of these results are doubtful; see the notes after them.", "values": {"filled_shells": {"Sn 5s": {"electrons_per_atom": 0.6, "centre_eV": -9.04, "lower_mark_eV": -10.8, "upper_mark_eV": -5.2}, "Sn 5p": {"electrons_per_atom": 0.9, "centre_eV": -6.44, "lower_mark_eV": -8.4, "upper_mark_eV": -3.2}, "P 3p": {"electrons_per_atom": 1.2, "centre_eV": -6.33, "lower_mark_eV": -10.5, "upper_mark_eV": -1.8}, "O 2p": {"electrons_per_atom": 5.0, "centre_eV": -3.57, "lower_mark_eV": -8.4, "upper_mark_eV": -0.9}}, "shares_within_0.3_eV_of_the_valence_band_top_percent": {"O 2p": 92, "P 3p": 5, "the rest": 4}, "shares_within_0.3_eV_of_the_conduction_band_bottom_percent": {"Sn 5s": 47, "O 2p": 15, "P 3p": 6, "the rest": 32}, "shares_of_the_highest_filled_state_percent": {"O 2p": 92, "P 3p": 4, "the rest": 3}, "shares_of_the_lowest_empty_state_percent": {"Sn 5s": 46, "O 2p": 13, "P 3p": 5, "the rest": 35}}, "structure": {"cell": {"a": 11.853, "b": 8.343, "c": 9.938, "beta": 117.43}, "sites": [["Sn", "4c", 0.25, 0.25, 0], ["P", "8f", -0.0124, 0.2381, 0.0244], ["P", "8f", 0.1817, 0.0018, 0.6967], ["O", "8f", 0.0378, 0.3805, 0.4118], ["O", "8f", 0.0575, 0.0992, 0.153], ["O", "8f", 0.0615, 0.2391, 0.9322], ["O", "8f", 0.1433, 0.1461, 0.5819], ["O", "8f", 0.2272, 0.0618, 0.8549], ["O", "8f", 0.2219, 0.4027, 0.826]], "relaxed_in": "r²SCAN", "starting_structure": "a calculated one from the Materials Project"}, "ground_state": {"method": "r²SCAN", "program": "our DFT code", "energy_above_hull_meV_per_atom": 38, "magnetic_order": "none"}, "notes_on_the_results": {"notes": ["What a shell has below the lowest energy that is counted, as in the 2s bands of N, O and F, is left out, so its count can be short. That limit may run through a band here, so the marks and centres of P 3p may depend on it.", "The remaining notes are on the crystal's structure and ground state.", "Another structure of this formula, one from the Materials Project in space group Pbcn, lies 19 meV per atom below the crystal."]}, "run_times": {"this_property": ["Our DFT code, r²SCAN single point with density of states (34 atoms, 4×4×4 k-mesh, 9×9×9 k-mesh for the density of states): 93 s on 16 vCPUs (AMD EPYC)."]}}